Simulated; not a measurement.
{"subject": "Diffusion of one Co adatom on one layer of pseudomorphic W on Ta(110)", "series": ["Adatoms on one layer of pseudomorphic W on Ta(110), in which the adatom changes", "Co adatoms on Ta(110), with a pseudomorphic cap beneath them, in which the cap changes"], "substrate": "The cell has Ta₄₈W₁₆ and one adatom, in 11.41 × 11.41 Å at 109°, and is 22.5 Å high. It was cut from the bcc crystal (a = 3.294 Å in r²SCAN+rVV10), with close-packed rows along x, and its lowest 32 atoms are held. The added element's arrangement is a chosen model, begun on the sites that continue the metal's own stacking, and wasn't compared with others, such as mixed, clustered or misfitted ones. The clean slab was relaxed in each semilocal method, also from one random shake, which found nothing lower by over 0.02 eV. No other reconstruction was tried, whatever the real face does.", "method": {"r²SCAN+rVV10": "Plane-wave PAW in the DFT code, with a cutoff of 510 eV (the middle of a smooth one), 3 × 3 k-points centred on Γ, Gaussian smearing of 0.15 eV extrapolated to zero, and a dipole correction. Spin is collinear, with a free moment. Each site and saddle is converged to 0.03 eV/Å on DFT's own forces, and each saddle's DFT curvature along its path is negative or nearly zero, unless a doubt says otherwise. Forces had an SCF tolerance of 1e-6 eV an atom, which is looser than the default. Each energy had the default, and the program's search for lower electronic states.", "PBEsol": "Converged in the same way at its own lattice constant (-0.4%), with a cutoff of 420 eV. Its points began at r²SCAN+rVV10's, and it had no search of its own for other sites or paths.", "RPBE": "Converged in the same way at its own lattice constant (+1.4%), with a cutoff of 420 eV. Its points began at r²SCAN+rVV10's, and it had no search of its own for other sites or paths.", "search": "The learned potential PET-OMat-S v1.0.0, corrected to this case's 12 r²SCAN+rVV10 points, proposed the structures. From 6 unlike places it found 1 site and traced 2 paths between sites, and 2 exchanges with one surface atom, of which DFT followed the lowest if it came within about 0.6 eV of the hops. Every energy here is DFT's, but which sites a saddle joins, and the stability of each point in other directions, rest on that corrected potential. An exchange that DFT didn't follow can still end far below the adatom's lowest site.", "left_out": "The energies have no zero-point or thermal part, and no spin–orbit coupling. The cell is neutral, and the surface has no defects but those named."}, "known_errors": ["No measurement on a strained, capped, alloyed or partly covered metal was compared. Against 87 measured barriers on flat faces, mostly of metals, r²SCAN+rVV10's median error is 26% (0.08 eV), more often too high than too low, which misses our mark of 20%. Between cases that share an adatom or a substrate and differ by over 0.1 eV, it has the right order in 169 of 186 pairs, with a mean error of 47% of the mean difference. The measurements have errors too, and those of different laboratories sometimes differ severalfold. On the 67 that all three have, the median errors are 25% in r²SCAN+rVV10, 26% in PBEsol and 19% in RPBE.", "Against 26 measured adsorption energies of metal atoms, nearly all on metals, r²SCAN+rVV10's median error is 26% (0.53 eV; always guessing the measured median gives 15%), and it binds too strongly in 21. That misses our mark of 10%.", "A harder search from other starts, begun on another potential, was made for 24 random cases of this sort. It changed none of 31 barriers by over 0.03 eV, and 2 more had a value in only one of the searches. Rearranged structures are only met by chance, and it met one over 0.1 eV below the usual search's lowest in 1 of those cases. In one its lowest site was 1.6 eV (20%) higher.", "In 15 random cases on flat metals, two more layers with a finer k-mesh and more vacuum changed barriers by a mean of 0.01 eV (2% of their mean size) and at most 0.03 eV, and adsorption energies by a mean of 0.04 eV (1% or less of their mean size) and at most 0.14 eV. In 1 case the larger cell gave no barrier. In one more the two cells' lowest sites were unlike structures, 2.8 eV apart.", "In 11 random cases on flat metals, a wider cell changed barriers by a mean of 0.01 eV (3% of their mean size) and at most 0.07 eV, and adsorption energies by a mean of 0.04 eV (1% of their mean size) and at most 0.11 eV. In one more the two cells' lowest sites were unlike structures, 1.1 eV apart."], "meanings": "An adsorption energy is from the clean slab and the free atom, and is negative where the atom binds. A barrier for hopping is the highest saddle on the lowest route that was found from the adatom's lowest site to a copy of it, less that site's energy. A structure counts as rearranged, and not as a site, if an atom of the slab has left its place, or if the adatom lies over 2 Å below where it would touch the slab from above (by covalent radii).", "energies_eV": {"barrier for hopping, in the easiest direction": {"r²SCAN+rVV10": 0.566, "PBEsol": 0.616, "RPBE": 0.547}, "adsorption energy": {"r²SCAN+rVV10": -4.432, "PBEsol": -5.285, "RPBE": -4.074}}, "agreement_between_methods": ["The barrier for hopping spans 0.069 eV among these 3 methods, or 12% of their mean size.", "The adsorption energy spans 1.211 eV among these 3 methods, or 26% of their mean size.", "They agree on the sign of each energy that more than one of them gives."], "rates_per_second": {"about": "At 25, 100, 250 and 400 °C, for crossing one copy of that saddle from the site that its barrier counts from, by transition-state theory with no tunnelling or recrossing. Every method takes r²SCAN+rVV10's prefactors, which treat the adatom alone, on a held slab, as a quantum harmonic oscillator. The prefactors haven't been checked against measurements, and an error of 0.1 eV in a barrier changes a rate 49-fold at 25 °C and 5.6-fold at 400 °C.", "hopping, in the easiest direction": {"prefactor": "1.7e12, 1.7e12, 1.7e12, 1.7e12 (from vibrations of 1.3, 5.0 and 6.4 THz at the site, and 4.4 and 5.6 THz across the saddle)", "r²SCAN+rVV10": "4.6e2, 3.8e4, 5.9e6, 9.7e7", "PBEsol": "6.6e1, 8.1e3, 1.9e6, 4.1e7", "RPBE": "9.6e2, 6.9e4, 9.0e6, 1.3e8", "fastest_over_slowest": "15, 8.5, 4.6, 3.3"}}, "routes_in_r²SCAN+rVV10": {"barrier for hopping, in the easiest direction": "Routes of this height span the whole plane. On the corrected potential one of them has 1 move, of 2.9 Å, and advances by (-2.9, 0.0) Å."}, "sites_and_saddles_in_r²SCAN+rVV10": {"lowest site": {"place": "a long bridge (the lattice's own site)", "nearest_neighbours_A": "2 W at 2.39, 1 W at 2.82, 1 W at 2.85", "height_over_the_clean_slab's_outermost_atom_A": 1.68, "most_displaced_atom_of_the_slab": "W, by 0.06 Å", "adatom's_Bader_charge_e": -0.26, "adatom's_Hirshfeld_moment_muB": 1.87, "cell's_moment_muB": 2.09, "change_in_the_work_function_eV": -0.25, "atoms_around_the_adatom_A": "Co 0.00 0.00 0.00; W -1.00 -1.38 -1.68; W 0.97 1.40 -1.68; W 1.89 -1.33 -1.62; W -1.91 1.35 -1.62; Ta -0.01 0.01 -3.80"}, "saddle of the hop": {"energy_over_the_lowest_site_eV": 0.566, "place": "a short bridge", "nearest_neighbours_A": "2 W at 2.38", "height_over_the_clean_slab's_outermost_atom_A": 1.79, "most_displaced_atom_of_the_slab": "W, by 0.15 Å", "adatom's_Bader_charge_e": -0.2, "adatom's_Hirshfeld_moment_muB": 1.92, "cell's_moment_muB": 2.07, "change_in_the_work_function_eV": -0.3, "adatom's_rough_share_of_the_motion_along_the_path": 0.94, "atoms_around_the_adatom_A": "Co 0.00 0.00 0.00; W 0.55 -1.47 -1.79; W -0.55 1.47 -1.79; W -2.32 -1.30 -1.73; W 2.32 1.30 -1.73; W -3.34 1.38 -1.78; W 3.34 -1.38 -1.78; Ta -1.43 -0.01 -3.88; Ta 1.43 0.01 -3.88"}}, "clean_surface": {"work_function_eV": {"r²SCAN+rVV10": 4.83, "PBEsol": 4.79, "RPBE": 4.54}, "top_layer's_d_band_centre_from_the_Fermi_level_eV": {"r²SCAN+rVV10": {"W": 0.43}}}, "free_atom": {"moment_muB": {"r²SCAN+rVV10": 3.0, "PBEsol": 3.0, "RPBE": 3.0}}, "run_times": ["r²SCAN+rVV10 relaxation of a bulk metal in the DFT code (1 atoms): 12 s on 8 vCPUs (AMD EPYC).", "r²SCAN+rVV10 relaxation of a clean slab (64 atoms): 680 s on 16 vCPUs (AMD EPYC).", "search for sites and paths on the learned potential PET-OMat-S v1.0.0 (65 atoms): 97 s on 8 vCPUs (AMD EPYC).", "r²SCAN+rVV10 single points that steer the search in the DFT code, 4 runs (65 atoms): 614 to 1,043 s each on 16 vCPUs (AMD EPYC, AMD EPYC 9755, Intel Xeon).", "search for sites and paths on the learned potential PET-OMat-S v1.0.0, corrected to the DFT points so far, 2 runs (65 atoms): 121 to 169 s each on 8 vCPUs (AMD EPYC).", "r²SCAN+rVV10 points that settle a minimum, and its search for lower states, in the DFT code (65 atoms): 1,681 s on 16 vCPUs (Intel Xeon).", "convergence of a site or saddle in the DFT code, with no result as it ran out of memory: 1,184 s on 16 vCPUs (Intel Xeon).", "r²SCAN+rVV10 points that settle a saddle, and its search for lower states, in the DFT code (65 atoms): 2,061 s on 32 vCPUs (AMD EPYC 9755).", "r²SCAN+rVV10 single point of a clean slab, with the search for lower states, in the DFT code (64 atoms): 2,416 s on 16 vCPUs (Intel Xeon).", "r²SCAN+rVV10 states of a free atom in the DFT code (1 atoms): 152 s on 8 vCPUs (AMD EPYC).", "r²SCAN+rVV10 single points for the adatom's vibrations in the DFT code, 2 runs (65 atoms): 1,311 to 1,740 s each on 16 vCPUs (AMD EPYC, Intel Xeon).", "PBEsol relaxation of a bulk metal in the DFT code (1 atoms): 8 s on 8 vCPUs (AMD EPYC).", "PBEsol relaxation of a clean slab, 2 runs (64 atoms): 30 to 400 s each on 16 vCPUs (AMD EPYC).", "PBEsol single point of a clean slab, with the search for lower states, in the DFT code (64 atoms): 2,196 s on 16 vCPUs (Intel Xeon).", "PBEsol states of a free atom in the DFT code (1 atoms): 26 s on 8 vCPUs (AMD EPYC).", "PBEsol points that settle a minimum, and its search for lower states, in the DFT code (65 atoms): 641 s on 16 vCPUs (AMD EPYC).", "PBEsol points that settle a saddle, and its search for lower states, in the DFT code (65 atoms): 1,346 s on 16 vCPUs (Intel Xeon).", "RPBE relaxation of a bulk metal in the DFT code (1 atoms): 9 s on 8 vCPUs (AMD EPYC).", "RPBE relaxation of a clean slab, 2 runs (64 atoms): 34 to 416 s each on 16 vCPUs (AMD EPYC).", "RPBE single point of a clean slab, with the search for lower states, in the DFT code (64 atoms): 494 s on 16 vCPUs (AMD EPYC).", "RPBE states of a free atom in the DFT code (1 atoms): 30 s on 8 vCPUs (AMD EPYC).", "RPBE points that settle a minimum, and its search for lower states, in the DFT code (65 atoms): 729 s on 16 vCPUs (AMD EPYC).", "RPBE points that settle a saddle, and its search for lower states, in the DFT code (65 atoms): 1,150 s on 16 vCPUs (AMD EPYC 9755)."]}